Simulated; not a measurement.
{"formula": "YPdSi2", "space_group": "Cmcm", "property": "electric field gradients and quadrupole couplings", "method": {"name": "r²SCAN", "program": "our DFT code", "known_error": "In our tests on 74 crystals, 83 quadrupole couplings of various elements lay typically 10% from the measured ones, and within 25% four times in five, though small ones can be far off."}, "notes": ["The gradients are for atoms at rest. Vzz is the tensor's principal value of largest size. A coupling is the size of eQVzz/h, for the isotope's tabulated quadrupole moment Q (Stone, IAEA, INDC(NDS)-0833, 2021). A site's number counts its element's sites in the structure's order.", "The gradient at Pd is what is left of large parts that cancel. In our repeats of gradients over 0.3 × 10²¹ V/m² that passed our other checks, our DFT code's and VASP's sizes differed by over a quarter at 3 of 36 sites of Pd and 12 of 55 of Pt."], "caution": "Some of these results are doubtful; see the notes after them.", "structure": {"cell": {"a": 4.057, "b": 17.359, "c": 4.068}, "sites": [["Y", "4c", 0, 0.0999, 0.25], ["Pd", "4c", 0, 0.3272, 0.25], ["Si", "4c", 0, 0.4645, 0.25], ["Si", "4c", 0, 0.7496, 0.25]], "relaxed_in": "r²SCAN", "starting_structure": "a calculated one from the Alexandria database"}, "values": {"sites": {"Y": {"Vzz_1e21_V_per_m2": 3.69, "asymmetry": 0.07}, "Pd": {"Vzz_1e21_V_per_m2": -2.69, "asymmetry": 0.33, "Vzz_axis": "along b (towards a neighbouring Si)", "isotope": "105Pd", "quadrupole_coupling_size_MHz": 42.9, "highest_NQR_line_MHz": 12.6}, "Si1": {"Vzz_1e21_V_per_m2": 2.32, "asymmetry": 0.72}, "Si2": {"Vzz_1e21_V_per_m2": -3.7, "asymmetry": 0.08}}}, "ground_state": {"method": "r²SCAN", "program": "our DFT code", "energy_above_hull_meV_per_atom": 41, "magnetic_order": "none"}, "notes_on_the_results": {"notes": ["By Löwdin's projections, Pd's d orbitals hold 9.23 electrons, and dxy + dx²−y² − (dxz + dyz)/2 − dz² is −0.02, with z along the axis of Vzz. These counts move charge from anions to cations, so they compare only between sites with like neighbours, and to about 0.03 electron. A positive imbalance makes Vzz more positive, but uneven p orbitals, which aren't counted, often outweigh it.", "At Y, Si1 and Si2, a coarser mesh of k-points may change the gradient by up to a quarter, or by 0.04 × 10²¹ V/m² where it is small.", "The remaining notes are on the crystal's structure and ground state.", "The crystal lies 41 meV per atom above another structure of this formula, one built by analogy with a form of LiCeSi₂, in space group Pnma."]}, "run_times": {"this_property": ["Our DFT code, r²SCAN single point with electric field gradients, 2 runs (8 atoms): 10 s (1,404 k-points) and 19 s (2,720 k-points) on 16 vCPUs (Intel Xeon).", "Our DFT code, r²SCAN single point (8 atoms, 576 k-points): 16 s on 4 vCPUs (AMD EPYC).", "Together these used 8.8 vCPU-minutes."]}}